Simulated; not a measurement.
{"formula": "Sr2ZnMoO6", "space_group": "I4/m", "property": "point defect", "of": {"defect": "Mn on Zn's site"}, "method": {"name": "r²SCAN supercell at one k-point, searched from several starting structures in PBEsol, corrected for its size, and set against HSE06's band edges", "program": "VASP 6.6.1, with our DFT code for the band edges and the permittivity, and pydefect 0.10.1 for the correction", "known_error": "Twenty-nine levels of Ti to Cu, nearly all in tetrahedral semiconductors, were 0.2 eV from measured ones on average, but both in gaps of over 3.5 eV were 0.8 too high; formation energies were 0.5 eV off for Schottky and Frenkel pairs, nearly all in halides, and a like calculation of neutral oxygen vacancies was 0.8 eV off."}, "notes": ["Charges from +5 to −1 were calculated, in a supercell of 60 atoms whose images lie 9.7 Å apart. There, at one mean-value k-point, away from Γ, VASP relaxed 38 defect structures with PBEsol, and then, with r²SCAN, the best at each charge that the defect held. A relaxation stops, often at its first step in the second functional, once it is predicted to gain under 4 meV more in the first or 8 meV in the second, and that gain is counted. One that runs out of steps may have up to 50 meV left. The size correction (after Kumagai and Oba) uses a static permittivity of 30 to 37 by axis.", "The remaining notes are on the crystal's structure and ground state.", "The gap in r²SCAN is typically 20 to 30% too narrow, by our tests."], "caution": "Some of these results are doubtful; see the notes after them.", "values": {"host_band_gap_eV": 3.64, "stable_charges": [5, 4, 3, 2, 1, 0], "transition_levels": [{"charges": "+5/+4", "above_valence_band_eV": null, "below_conduction_band_eV": null}, {"charges": "+4/+3", "above_valence_band_eV": null, "below_conduction_band_eV": null}, {"charges": "+3/+2", "above_valence_band_eV": null, "below_conduction_band_eV": null}, {"charges": "+2/+1", "above_valence_band_eV": 2.87, "below_conduction_band_eV": 0.77}, {"charges": "+1/0", "above_valence_band_eV": 2.98, "below_conduction_band_eV": 0.67}], "formation_energy_with_fermi_level_at_valence_band_top_eV": {"+5": null, "+4": null, "+3": -6.76, "+2": -5.74, "+1": -2.87, "0": 0.11, "-1": 4.68}, "formation_energy_with_fermi_level_in_mid_gap_eV": -2.1, "growth_for_these_energies": {"favours_the_defect": "most", "chemical_potentials_from_elements_at_0_K_eV": {"Mn": -0.99, "Zn": -0.02}, "in_equilibrium_with": ["solid ZnO from the Materials Project", "solid Sr₃MoO₆ (structure by analogy)", "solid SrMoO₄ from the Materials Project", "solid Sr₄Zn₅₁ from the Materials Project", "solid Sr₄Mn₂O₇ (structure by analogy)"]}, "unpaired_electrons": {"+5": 0, "+4": 1, "+3": 2, "+2": 3, "+1": 4, "0": 5}}, "structure": {"cell": {"a": 5.562, "c": 8.019}, "sites": [["Sr", "4d", 0, 0.5, 0.25], ["Zn", "2a", 0, 0, 0], ["Mo", "2b", 0, 0, 0.5], ["O", "4e", 0, 0, 0.2607], ["O", "8h", 0.2189, 0.302, 0]], "relaxed_in": "r²SCAN", "starting_structure": "a measured one from the Crystallography Open Database"}, "ground_state": {"method": "r²SCAN", "program": "our DFT code", "energy_above_hull_meV_per_atom": 3, "magnetic_order": "none"}, "notes_on_the_results": {"notes": ["Aligned by the mean electrostatic potential, HSE06's valence-band top lies 0.89 eV below r²SCAN's, and its conduction-band bottom 0.24 eV above r²SCAN's, whose gap is 2.52 eV with the supercell's settings. Unless it is said below, a deep level stays put while those edges move, so its depth changes by that edge's shift.", "At a charge of +3, with two unpaired electrons and 84% of the atoms' spin on one Mn, it has 6 O at 1.83 to 1.97 Å, where Zn had 6 O at 2.08 Å. At a charge of +2, with three unpaired electrons and 92% of the atoms' spin on one Mn, it has 6 O at 1.91 to 1.96 Å, where Zn had 6 O at 2.08 Å. At a charge of +4, with one unpaired electron and 71% of the atoms' spin on one Mn, it has 5 O at 1.69 to 1.83 Å, where Zn had 6 O at 2.08 Å (of which 1 O is now 2.35 Å away). At a charge of +1, with four unpaired electrons and 93% of the atoms' spin on one Mn, it has 6 O at 1.91 to 2.12 Å, where Zn had 6 O at 2.08 Å. At a charge of +5, it has 5 O at 1.67 to 1.78 Å, where Zn had 6 O at 2.08 Å (of which 1 O is now 2.36 Å away).", "These energies put the crystal 3 meV per atom above its competing phases of other formulas, which is within the functional's error, so it is taken as level with them, which narrows the chemical potentials' range or fixes them.", "Where Mn has a partly filled d or f shell, its levels are less sure, since r²SCAN misplaces such a shell. At a charge of +5 the correction for the cell's size is −0.3 eV. It takes the charge as a point, and hasn't been tested here at so high a charge, so what rests on that state is less sure than usual.", "O₂ is taken as no richer than at 1000 K and 1 bar, and all else is at 0 K. Elemental Mn is taken as antiferromagnetic, body-centred cubic δ-Mn. That came out below α-Mn, the real form at room temperature, in the collinear magnetic orders that we calculated. With the Fermi level near enough to the valence-band top its energy is below zero, so it would form until it had pushed the Fermi level back.", "The level (+5/+4) lies inside r²SCAN's own valence band, and would leave the gap if it moved with that edge to HSE06's. The level (+4/+3) lies inside r²SCAN's own valence band, and would leave the gap if it moved with that edge to HSE06's. The charges +4, +3 and +1 are stable by 0.08 eV at most, which is within this method's error, so they may not all be stable. Its structure at a charge of 0 isn't described here, and may differ by bonds that are broken or made. Only the nearest neighbours are listed, so longer bonds may be left out. In such a compound of Mo, HSE06's gap may be too wide as well as too narrow, and the levels' depths err with it. The edges' error also passes into the formation energies of charged states, and of those with a shallow or localised carrier.", "At one or more charges, the potentials at the distant atoms, on which the correction for the supercell's size is aligned, disagree among themselves. So that correction is unusually uncertain there, and the values that it's likeliest to spoil aren't given."]}, "run_times": {"this_property": ["Our DFT code, r²SCAN single point (10 atoms, 4×4×4 k-mesh): 12 s on 4 vCPUs (AMD EPYC 7R43).", "Our DFT code, HSE06 single point with band energies (10 atoms, 4×4×4 k-mesh, bands at 4 k-points): 35 s on 16 vCPUs (AMD EPYC).", "Our DFT code, r²SCAN single point with band energies (10 atoms, 6×6×6 k-mesh, bands at 4 k-points): 8 s on 4 vCPUs (AMD EPYC).", "Our DFT code, r²SCAN DFPT Γ-point phonons, permittivity and Born charges with their ground state (10 atoms, 5×5×5 k-mesh, further k-points of its own for the field's response): 21 s on 16 vCPUs (AMD EPYC).", "pydefect, finite-size charge corrections, 45 runs: 2 to 4 s each on 4 vCPUs (AMD EPYC), summing to 1.8 min.", "Its runs, timed or not, include those on the perfect crystal, and any on an element, but not those behind its hull of competing phases."]}}